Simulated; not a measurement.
{"formula": "Cs2AgCl7", "space_group": "I4/mmm", "property": "spin–orbit splittings at the band edges", "method": {"name": "r²SCAN with spin–orbit coupling", "program": "dft", "known_error": "In our tests on 11 semiconductors with no atom heavier than tellurium, r²SCAN's split-off energies were typically 5% under the measured ones (in Carrier and Wei, arXiv:cond-mat/0403409), while its gaps are usually too narrow, and its spin splittings have had only one test against measurement (Sakano et al., arXiv:1205.3005)."}, "notes": ["The bands, and so the gap, were made self-consistent with spin–orbit coupling, with no atom moved.", "The crystal has an inversion, which with time reversal keeps every level twofold, so no band's spins are split.", "Coordinates of k are in the reciprocal axes of the conventional cell.", "The remaining notes are on the crystal's structure and ground state.", "DFT overbinds the Cl₃⁻ ion. In our test of the free ion, Cl⁻ and Cl₂ bind by 1.07 eV in CCSD(T), but by 1.50 in r²SCAN and 1.29 in HSE06. So a crystal that holds it can seem more stable than it is, by about that difference for each ion. In our tests on three salts of Br₃⁻ and I₃⁻, which are measured from the solid halogens, r²SCAN and HSE06 differed by under 0.1 eV, against 0.6 to 0.7 for those of F₃⁻.", "r²SCAN+rVV10 puts Cu's and Ag's filled d levels too high, so such a compound's gap is typically 1 to 2 eV too narrow, and can close."], "caution": "The crystal's structure or ground state is in some doubt; see the notes after the results.", "values": {"r²SCAN_gap_without_the_coupling_eV": 1.03, "r²SCAN_gap_with_the_coupling_eV": 1.03, "valence_top_at": "zone-boundary point k = (0, 0, 1)", "conduction_bottom_at": "zone-boundary point k = (0.5, 0.5, 0)", "valence_spin_splitting_meV": 0, "valence_spin_splitting_coefficient_α_eV_Å": 0, "conduction_spin_splitting_meV": 0, "conduction_spin_splitting_coefficient_α_eV_Å": 0}, "structure": {"cell": {"a": 7.58, "c": 10.374}, "sites": [["Cs", "4d", 0, 0.5, 0.25], ["Ag", "2a", 0, 0, 0], ["Cl", "2b", 0, 0, 0.5], ["Cl", "4e", 0, 0, 0.2797], ["Cl", "8h", 0.217, 0.217, 0]], "relaxed_in": "r²SCAN+rVV10", "starting_structure": "a calculated one from the Alexandria database"}, "ground_state": {"method": "r²SCAN+rVV10", "program": "dft", "energy_above_hull_meV_per_atom": 12, "magnetic_order": "none"}, "notes_on_the_results": {"notes": ["Without the coupling, neither edge is a threefold level that lies clear of the other bands, so no split-off energy is given.", "The remaining notes are on the crystal's structure and ground state.", "The crystal's relaxation moved far from the starting structure.", "The crystal's relaxation began in space group C2/m with 10 atoms in the primitive cell, and ended within 0.03 Å of the higher symmetry of space group I4/mmm."]}, "run_times": {"this_property": ["r²SCAN single point, 2 runs (10 atoms): 7 s (3×3×3 k-mesh) and 18 s (5×5×5 k-mesh) on 4 vCPUs (Intel Xeon).", "r²SCAN single point with band energies (10 atoms, 3×3×3 k-mesh, bands at 79 k-points): 7 s on 16 vCPUs (Intel Xeon).", "r²SCAN single point with band energies (10 atoms, 3×3×3 k-mesh, bands at 41 k-points): 15 s on 4 vCPUs (Intel Xeon).", "r²SCAN+SOC single point with band energies (10 atoms, 3×3×3 k-mesh, with a search for the band edges over many further k-points): 11 s on 16 vCPUs (Intel Xeon).", "Together these used 7.5 vCPU-minutes."]}}